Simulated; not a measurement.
{"formula": "Mg6GeO8", "space_group": "Fm-3m", "property": "point defect", "of": {"defect": "Cl on O's site", "site": ["O", "24e", 0.2274, 0, 0]}, "method": {"name": "HSE06 supercell at one k-point, with the atoms held where r²SCAN left them after a search in PBEsol, and corrected for its size", "program": "VASP 6.6.1, with our DFT code for the band gap and the permittivities, and pydefect 0.10.1 for the correction", "known_error": "Twenty donors' levels were 0.13 eV from measured ones on average, but the eight deeper than 0.1 eV were 0.3 off and the worst 1.2."}, "notes": ["Only the nearest neighbours are listed, so longer bonds may be left out.", "The remaining notes are on the crystal's structure and ground state.", "The gap in r²SCAN is typically 20 to 30% too narrow, by our tests."], "caution": "Some of these results are doubtful; see the notes after them.", "values": {"host_band_gap_eV": 6.18, "stable_charges": [1, -1], "further_charges_may_be_stable": true, "transition_levels": [{"charges": "+1/-1", "above_valence_band_eV": 5.1, "below_conduction_band_eV": 1.08}]}, "structure": {"cell": {"a": 8.386}, "sites": [["Mg", "24d", 0, 0.25, 0.25], ["Ge", "4a", 0, 0, 0], ["O", "8c", 0.25, 0.25, 0.25], ["O", "24e", 0.2274, 0, 0]], "relaxed_in": "r²SCAN", "starting_structure": "a calculated one from the Alexandria database"}, "ground_state": {"method": "r²SCAN", "program": "our DFT code", "energy_above_hull_meV_per_atom": 11, "magnetic_order": "none"}, "notes_on_the_results": {"notes": ["Charges from +1 to −1 were calculated, in a supercell of 90 atoms whose images lie 10.3 Å apart. There, at one mean-value k-point, away from Γ, VASP relaxed ten defect structures with PBEsol, and then, with r²SCAN, the best at each charge that the defect held. A relaxation stops, often at its first step in the second functional, once it is predicted to gain under 4 meV more in the first or 8 meV in the second, and that gain is counted. One that runs out of steps may have up to 50 meV left. The size correction (after Kumagai and Oba) uses a static permittivity of 8.7. Of two sites it is on the one that is lowest at a charge of +1, by 1.22 eV in PBEsol. Its other charges were started only there, and on another site its levels may differ.", "VASP then ran HSE06 on three of the defect's structures and on the perfect cell, with the atoms held. Those are the states that were stable in r²SCAN or might become so, and the hybrid hasn't tested any other charge. The valence-band top is the perfect cell's highest level, moved by r²SCAN's step from its k-point to the true top, and the gap of 6.2 eV is HSE06's by our DFT code.", "As the Fermi level rises through the gap, the defect's charge goes from +1 to −1. (+1/−1) lies 5.10 eV above the valence-band top and 1.08 eV below the conduction-band bottom. It takes more than one electron at once, but there the charge 0 lies 0.07 eV higher, so near that a negative U isn't shown.", "Counting from the valence-band top, the study from r²SCAN's energies, in the same gap, has (+1/−1) at 5.10 eV.", "At a charge of +1, it has 4 Mg at 2.36 Å, 1 Ge at 2.66 Å and 4 O at 2.85 Å, where O had 1 Ge at 1.91 Å and 4 Mg at 2.11 Å, and lies 0.6 Å off the site. At a charge of −1, it has 4 Mg at 2.48 Å and 4 O at 2.63 Å, where O had 1 Ge at 1.91 Å and 4 Mg at 2.11 Å (of which 1 Ge is now 3.02 Å away), and lies 1.2 Å off the site.", "HSE06 often makes so wide a gap too narrow, by a few tenths of an eV or, in the widest, by over 2 eV, so levels may lie further from one edge or both than is given, and one just inside the true gap may be missed."]}, "run_times": {"this_property": ["Our DFT code, r²SCAN single point (15 atoms, 4×4×4 k-mesh): 4 s on 4 vCPUs (AMD EPYC).", "Our DFT code, HSE06 single point with band energies (15 atoms, 4×4×4 k-mesh, bands at 1 k-point): 19 s on 16 vCPUs (AMD EPYC).", "Our DFT code, r²SCAN single point with band energies (15 atoms, 5×5×5 k-mesh, bands at 4 k-points): 4 s on 4 vCPUs (AMD EPYC).", "Our DFT code, r²SCAN DFPT Γ-point phonons, permittivity and Born charges with their ground state (15 atoms, 4×4×4 k-mesh, further k-points of its own for the field's response): 16 s on 16 vCPUs (AMD EPYC).", "pydefect, finite-size charge corrections, 11 runs: 2 to 4 s each on 4 vCPUs (AMD EPYC), summing to 32 s.", "Its runs, timed or not, include those on the perfect crystal, and the semilocal search for the defect's structures."]}}